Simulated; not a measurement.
{"material": "Sn(100) on B-ended ReB₂(0001) (rhenium diboride structure)", "family": "metal films on borides", "design": {"metal": "Sn(100)", "substrate": "ReB2(0001):B"}, "interface": "Sn(100) on B-ended ReB₂(0001) (rhenium diboride structure)", "metal_structure": "β-tin", "model": "A clean film on a clean face, at 0 K. It is strained to a common cell with at least six of its atoms to a layer, and never to a smaller one or a multiple of that, even where the two lattices match, so it usually meets the face at many different sites. The work of adhesion is the work to part them, or twice the metal's surface energy if that is less. The contact angle follows from it by the Young–Dupré equation.", "method": "r²SCAN+rVV10 with PAW at 450 eV, in the DFT code. The learned potential PET-MAD searched for the face's reconstruction and the film's placing, and DFT relaxed the lowest that it found, with the ceramic's lower half held and the film's outer layers rigid. There is no dipole correction. Each material's crystal and surface energy, and an insulator's band edges, were calculated once beforehand, and aren't among this design's timed runs.", "check_against_measurements": {"summary": "The work of adhesion was compared with published wetting, mostly read at second hand (Samsonov 1973, Passerone 2006 and 2007, and others). Nearly all is of liquid drops, whose works were divided by 0.78, the median ratio of the liquids' measured tensions to the calculated surface energies. On 18 pairs, changes were 1.21 J/m² off, against 1.36 for predicting none. All 18 were calculated to wet fully, though 13 were measured at over 90°, perhaps on oxidised faces. Each value is then twice the metal's surface energy, whatever the substrate. With one disputed pair, Cu on TiB₂, the method is no better than predicting no change. The height is unchecked. Those pairs are all on TiB₂, ZrB₂ and HfB₂, so the other borides are unchecked, as are films of Sb, Bi and compounds.", "properties": {"work of adhesion": {"bar": "missed, with an error in a change of 1.21 J/m² where at most 0.45 was allowed, and 55% of signs right where 80% were needed", "least_change_taken_as_resolved": "1.3 J/m²"}}}, "warnings": ["This face's ending names its highest atoms, or an ionic crystal's highest cation, which needn't make up its whole outer plane."], "work_of_adhesion_J_per_m2": 1.0, "work_to_part_J_per_m2": 1.0, "work_to_part_before_sides_relax_J_per_m2": 1.18, "work_to_part_by_PET_MAD_J_per_m2": 0.69, "given_back_as_sides_relax_J_per_m2": {"film": 0.15, "ceramic": 0.04}, "contact_angle_degrees": 47, "metal_surface_energy_J_per_m2": 0.59, "ceramic_surface_energy_mean_of_both_faces_J_per_m2": 4.27, "first_layer_above_highest_ceramic_atom_angstrom": 2.41, "first_layer_to_nearest_ceramic_atom": {"Sn–Re": {"least_angstrom": 4.25, "mean_angstrom": 4.37, "film_atoms": 6, "film_atoms_near_the_least": 6, "near_means_within_angstrom": 0.35}, "Sn–B": {"least_angstrom": 2.49, "mean_angstrom": 2.52, "film_atoms": 6, "film_atoms_near_the_least": 6, "near_means_within_angstrom": 0.35}}, "in_the_top_angstrom_of_a_cell_of_the_bare_face": "2 B", "area_angstrom2": 58.2, "film_principal_strains": [0.0604, -0.0124], "angle_as_laid_between_film_shortest_in_plane_bond_and_face_shortest_repeat_degrees": 16.1, "k_mesh": [4, 3, 1], "crystals": ["ReB₂ is indexed in P63/mmc, with a = 2.897 Å, c = 7.457 Å, as DFT relaxed it. It started from the Crystallography Open Database's entry 2310090, which PET-MAD relaxed first."], "structure_relaxed_by_PET_MAD": {"cell_angstrom": [[-2.897, 5.018, 0.0], [-8.692, -5.018, 0.0], [0.0, 0.0, 35.149]], "elements": ["Re", "Re", "Re", "Re", "Re", "Re", "Re", "Re", "B", "B", "B", "B", "B", "B", "B", "B", "B", "B", "B", "B", "B", "B", "B", "B", "Re", "Re", "Re", "Re", "Re", "Re", "Re", "Re", "B", "B", "B", "B", "B", "B", "B", "B", "B", "B", "B", "B", "B", "B", "B", "B", "Re", "Re", "Re", "Re", "Re", "Re", "Re", "Re", "B", "B", "B", "B", "B", "B", "B", "B", "B", "B", "B", "B", "B", "B", "B", "B", "Re", "Re", "Re", "Re", "Re", "Re", "Re", "Re", "B", "B", "B", "B", "B", "B", "B", "B", "B", "B", "B", "B", "B", "B", "B", "B", "Sn", "Sn", "Sn", "Sn", "Sn", "Sn", "Sn", "Sn", "Sn", "Sn", "Sn", "Sn", "Sn", "Sn", "Sn", "Sn", "Sn", "Sn", "Sn", "Sn", "Sn", "Sn", "Sn", "Sn"], "positions_angstrom": [[-5.795, -1.673, 5.5], [-8.692, -1.673, 5.5], [-1.449, 0.836, 5.5], [-4.346, 0.836, 5.5], [-7.243, 0.836, 5.5], [-7.243, -4.182, 5.5], [-2.897, 3.346, 5.5], [-2.897, -1.673, 5.5], [-7.243, -0.836, 6.897], [-10.14, -0.836, 6.897], [-2.897, 1.673, 6.897], [-5.794, 1.673, 6.897], [-5.794, -3.345, 6.897], [-8.692, -3.345, 6.897], [-1.449, -0.836, 6.897], [-4.346, -0.836, 6.897], [-5.795, -1.673, 7.626], [-8.692, -1.673, 7.626], [-1.449, 0.836, 7.626], [-4.346, 0.836, 7.626], [-7.243, 0.836, 7.626], [-7.243, -4.182, 7.626], [-2.897, 3.346, 7.626], [-2.897, -1.673, 7.626], [-7.243, -0.836, 9.138], [-10.14, -0.836, 9.138], [-2.897, 1.673, 9.138], [-5.794, 1.673, 9.138], [-5.794, -3.345, 9.138], [-8.692, -3.345, 9.138], [-1.449, -0.836, 9.138], [-4.346, -0.836, 9.138], [-5.794, -1.673, 10.646], [-8.692, -1.673, 10.646], [-1.449, 0.836, 10.646], [-4.346, 0.836, 10.646], [-7.243, 0.836, 10.646], [-7.243, -4.182, 10.646], [-2.897, 3.346, 10.646], [-2.897, -1.673, 10.646], [-7.243, -0.836, 11.371], [-10.14, -0.836, 11.371], [-2.897, 1.673, 11.371], [-5.794, 1.673, 11.371], [-5.794, -3.345, 11.371], [-8.692, -3.345, 11.371], [-1.449, -0.836, 11.371], [-4.346, -0.836, 11.371], [-5.792, -1.672, 12.886], [-8.692, -1.673, 12.89], [-1.448, 0.835, 12.891], [-4.344, 0.836, 12.889], [-7.241, 0.836, 12.885], [-7.243, -4.183, 12.889], [-2.896, 3.345, 12.892], [-2.896, -1.672, 12.89], [-7.244, -0.837, 14.382], [-10.143, -0.838, 14.395], [-2.898, 1.671, 14.393], [-5.793, 1.672, 14.384], [-5.795, -3.345, 14.379], [-8.694, -3.348, 14.388], [-1.45, -0.838, 14.393], [-4.345, -0.837, 14.39], [-5.793, -1.671, 15.086], [-8.695, -1.675, 15.098], [-1.45, 0.832, 15.095], [-4.347, 0.834, 15.096], [-7.241, 0.837, 15.082], [-7.244, -4.185, 15.093], [-2.9, 3.344, 15.098], [-2.898, -1.675, 15.1], [-7.246, -0.834, 16.588], [-10.142, -0.837, 16.613], [-2.893, 1.674, 16.607], [-5.8, 1.659, 16.591], [-5.79, -3.338, 16.582], [-8.685, -3.351, 16.599], [-1.456, -0.84, 16.608], [-4.346, -0.839, 16.606], [-7.237, -2.503, 18.242], [-10.137, -2.516, 18.315], [-2.899, -0.012, 18.317], [-5.803, 0.004, 18.364], [-8.686, -0.0, 18.272], [-8.684, -5.006, 18.363], [-4.347, 2.501, 18.335], [-4.361, -2.516, 18.349], [-8.687, -1.673, 18.274], [-2.895, 3.346, 18.252], [-4.349, 0.834, 18.228], [-7.247, 0.835, 18.204], [-7.235, -4.176, 18.256], [-1.444, 0.832, 18.252], [-2.901, -1.692, 18.247], [-5.795, -1.669, 18.22], [-3.163, 2.893, 20.66], [-5.846, 0.169, 20.859], [-8.529, -1.418, 20.76], [-2.704, -0.178, 20.742], [-4.89, -2.637, 20.804], [-7.665, -4.247, 20.785], [0.094, 0.406, 23.816], [-2.768, -1.255, 23.813], [-5.671, -2.959, 23.832], [-2.192, 2.428, 23.817], [-5.039, 0.784, 23.822], [-7.964, -0.938, 23.84], [-2.846, 2.05, 26.715], [-5.744, 0.377, 26.715], [-8.641, -1.296, 26.715], [-2.122, -0.878, 26.715], [-5.019, -2.55, 26.715], [-7.917, -4.223, 26.715], [0.051, 0.377, 29.649], [-2.846, -1.296, 29.649], [-5.744, -2.968, 29.649], [-2.122, 2.468, 29.649], [-5.02, 0.795, 29.649], [-7.917, -0.878, 29.649]]}, "structure_relaxed_by_DFT": {"cell_angstrom": [[-2.897, 5.018, 0.0], [-8.692, -5.018, 0.0], [0.0, 0.0, 35.149]], "elements": ["Re", "Re", "Re", "Re", "Re", "Re", "Re", "Re", "B", "B", "B", "B", "B", "B", "B", "B", "B", "B", "B", "B", "B", "B", "B", "B", "Re", "Re", "Re", "Re", "Re", "Re", "Re", "Re", "B", "B", "B", "B", "B", "B", "B", "B", "B", "B", "B", "B", "B", "B", "B", "B", "Re", "Re", "Re", "Re", "Re", "Re", "Re", "Re", "B", "B", "B", "B", "B", "B", "B", "B", "B", "B", "B", "B", "B", "B", "B", "B", "Re", "Re", "Re", "Re", "Re", "Re", "Re", "Re", "B", "B", "B", "B", "B", "B", "B", "B", "B", "B", "B", "B", "B", "B", "B", "B", "Sn", "Sn", "Sn", "Sn", "Sn", "Sn", "Sn", "Sn", "Sn", "Sn", "Sn", "Sn", "Sn", "Sn", "Sn", "Sn", "Sn", "Sn", "Sn", "Sn", "Sn", "Sn", "Sn", "Sn"], "positions_angstrom": [[-5.795, -1.673, 5.5], [-8.692, -1.673, 5.5], [-1.449, 0.836, 5.5], [-4.346, 0.836, 5.5], [-7.243, 0.836, 5.5], [-7.243, -4.182, 5.5], [-2.897, 3.346, 5.5], [-2.897, -1.673, 5.5], [-7.243, -0.836, 6.897], [-10.14, -0.836, 6.897], [-2.897, 1.673, 6.897], [-5.794, 1.673, 6.897], [-5.794, -3.345, 6.897], [-8.692, -3.345, 6.897], [-1.449, -0.836, 6.897], [-4.346, -0.836, 6.897], [-5.795, -1.673, 7.626], [-8.692, -1.673, 7.626], [-1.449, 0.836, 7.626], [-4.346, 0.836, 7.626], [-7.243, 0.836, 7.626], [-7.243, -4.182, 7.626], [-2.897, 3.346, 7.626], [-2.897, -1.673, 7.626], [-7.243, -0.836, 9.138], [-10.14, -0.836, 9.138], [-2.897, 1.673, 9.138], [-5.794, 1.673, 9.138], [-5.794, -3.345, 9.138], [-8.692, -3.345, 9.138], [-1.449, -0.836, 9.138], [-4.346, -0.836, 9.138], [-5.794, -1.673, 10.646], [-8.692, -1.673, 10.646], [-1.449, 0.836, 10.646], [-4.346, 0.836, 10.646], [-7.243, 0.836, 10.646], [-7.243, -4.182, 10.646], [-2.897, 3.346, 10.646], [-2.897, -1.673, 10.646], [-7.243, -0.836, 11.371], [-10.14, -0.836, 11.371], [-2.897, 1.673, 11.371], [-5.794, 1.673, 11.371], [-5.794, -3.345, 11.371], [-8.692, -3.345, 11.371], [-1.449, -0.836, 11.371], [-4.346, -0.836, 11.371], [-5.791, -1.672, 12.867], [-8.694, -1.674, 12.867], [-1.448, 0.834, 12.868], [-4.345, 0.835, 12.869], [-7.241, 0.837, 12.866], [-7.245, -4.185, 12.868], [-2.896, 3.346, 12.868], [-2.897, -1.673, 12.868], [-7.244, -0.839, 14.37], [-10.14, -0.838, 14.385], [-2.894, 1.673, 14.378], [-5.788, 1.673, 14.377], [-5.793, -3.344, 14.368], [-8.692, -3.349, 14.378], [-1.448, -0.84, 14.382], [-4.34, -0.836, 14.384], [-5.789, -1.669, 15.065], [-8.694, -1.675, 15.076], [-1.447, 0.831, 15.064], [-4.341, 0.834, 15.074], [-7.238, 0.836, 15.055], [-7.241, -4.184, 15.069], [-2.896, 3.345, 15.075], [-2.895, -1.676, 15.081], [-7.243, -0.832, 16.569], [-10.14, -0.833, 16.599], [-2.884, 1.675, 16.58], [-5.794, 1.655, 16.579], [-5.78, -3.336, 16.564], [-8.689, -3.359, 16.582], [-1.454, -0.838, 16.59], [-4.345, -0.838, 16.598], [-7.231, -2.504, 18.168], [-10.138, -2.517, 18.267], [-2.89, -0.007, 18.303], [-5.792, 0.006, 18.337], [-8.681, 0.003, 18.232], [-8.688, -5.009, 18.331], [-4.347, 2.497, 18.247], [-4.354, -2.519, 18.297], [-8.689, -1.678, 18.237], [-2.894, 3.346, 18.211], [-4.338, 0.834, 18.176], [-7.246, 0.83, 18.143], [-7.237, -4.177, 18.214], [-1.441, 0.835, 18.166], [-2.897, -1.685, 18.199], [-5.8, -1.671, 18.177], [-3.099, 2.807, 20.671], [-5.848, 0.168, 20.821], [-8.545, -1.404, 20.719], [-2.669, -0.307, 20.764], [-4.899, -2.645, 20.781], [-7.696, -4.248, 20.74], [-0.011, 0.364, 23.646], [-2.882, -1.337, 23.669], [-5.799, -2.966, 23.693], [-2.096, 2.506, 23.655], [-4.952, 0.816, 23.661], [-7.91, -0.843, 23.687], [-2.856, 2.069, 26.558], [-5.753, 0.396, 26.558], [-8.65, -1.277, 26.558], [-2.132, -0.858, 26.558], [-5.029, -2.531, 26.558], [-7.926, -4.204, 26.558], [0.041, 0.396, 29.492], [-2.856, -1.277, 29.492], [-5.753, -2.949, 29.492], [-2.132, 2.487, 29.492], [-5.029, 0.814, 29.492], [-7.926, -0.858, 29.492]]}, "run_times": ["search of a film's placings with PET-MAD (120 atoms): 93 s on 16 vCPUs (AMD EPYC).", "r²SCAN+rVV10 relaxation of a slab, 5 runs (24 to 120 atoms): 108 to 193 s each on 16 vCPUs (AMD EPYC, Intel Xeon)."]}